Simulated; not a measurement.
{"property": "segregation of a dopant, solute or vacancy to a planar fault", "host": "Al", "host_structure": "fcc", "fault": "coherent twin boundary on (1 1 1)", "guest": "Ca on a site of Al", "series": ["Guests on sites of Al at the coherent twin boundary on (1 1 1) in fcc Al"], "definition": "A segregation energy is that of the cell with the guest at a site, less that with it at the reference, 9.2 Å from the fault's middle. A negative one means that the fault binds the guest.", "method": "r²SCAN in VASP 6.6.1, with plane waves and PAW, in a fixed periodic cell of 192 sites, in which the faults lie 18 Å apart and the guest 9.8 Å from its images. The learned potential PET-MAD, which knows no charge, relaxed 15 starts, with the guest or its neighbours pushed off each site. r²SCAN relaxed every atom, from each ideal site, with no shake to break a start's symmetry. It took the PAW files Al and Ca_sv, and our own optimiser moved the atoms. Any Bader charges are critic2's, on VASP's grid, and any moments are within the PAW spheres. The plane waves had a cutoff of 350 eV, with Gaussian smearing of 0.2 eV, and energies are taken to zero width. It was relaxed on 4×4×1 k-points, and its energy is on 10×10×2. Each final structure was run with and without spin, on the coarser mesh, and the lower state kept. PBEsol and RPBE repeated the main sites as single points on r²SCAN's structures, at 350 and 350 eV. The structures were scaled by 1.007 for PBEsol and 1.018 for RPBE, which brings the pure host to that functional's own volume. There is no spin–orbit coupling, and no vibration or temperature. Neighbours are listed out to 3.44 Å, or to 1.22 times the nearest one's distance if that is more. The clean fault's and the perfect crystal's values are from smaller cells, with their own meshes and cutoffs.", "known_errors": "No segregation energy has been checked directly. The changes that they imply in an intrinsic fault's energy missed their check against four measured alloys of Cu and Ag, with 5 to 10% of solute: all fell, as measured, but the median error was 75% (8 mJ/m²), and the three of Cu fell too far. Wider or longer cells, or denser k-meshes, moved the energies of ten substitutional solutes in nonmagnetic elemental metals by 0.005 eV (5%) on average, and at most by 0.02. Larger cells weren't tried in compounds. A search with three times the starts and no symmetry changed one of 13 cases drawn at random, none of them an interstitial, by over 0.01 eV. That was Ni in TiN, by 0.06, which can leave its site in several directions. A metal's expansion is an estimate, corrected by the finer mesh's stress and a guessed stiffness, and can differ by 0.05 Å from its relaxed structure's. Any checks and tests that are quoted were made in another program, our DFT code, on like cells. On six nonmagnetic solutes in metals, the two programs' segregation energies differed on average by 0.005 eV (6%) in r²SCAN, and 0.006 (9%) in PBEsol and RPBE.", "doubts": ["Some of these results are doubtful; see the notes after them."], "segregation_energy_on_the_site_nearest_the_fault's_middle_eV": {"r2SCAN": -0.051, "PBEsol": -0.041, "RPBE": -0.051}, "agreement": "The methods agree on the sign. They span 0.01, or 21% of their mean size.", "lowest_site_near_the_fault": {"height_ang": -2.32, "segregation_energy_eV": {"r2SCAN": -0.144, "PBEsol": -0.118, "RPBE": -0.116}}, "sites": [{"height_ang": 0.0, "segregation_energy_eV": {"r2SCAN": -0.051, "PBEsol": -0.041, "RPBE": -0.051}, "r2SCAN": {"without_the_guest": {"stacking": "hexagonal", "neighbours_ang": "6 Al at 2.821, 6 Al at 2.838"}, "neighbours_ang": "6 Al at 2.923, 6 Al at 2.956", "move_off_the_site_ang": 0.0, "bader_charge_e": 1.1, "segregation_on_the_coarser_mesh_eV": -0.11}}, {"height_ang": -2.32, "segregation_energy_eV": {"r2SCAN": -0.144, "PBEsol": -0.118, "RPBE": -0.116}, "r2SCAN": {"without_the_guest": {"stacking": "cubic", "neighbours_ang": "9 Al at 2.820, 3 Al at 2.838"}, "neighbours_ang": "9 Al at 2.920, 3 Al at 2.967", "move_off_the_site_ang": 0.07, "bader_charge_e": 1.1, "segregation_on_the_coarser_mesh_eV": -0.235}}, {"height_ang": -4.62, "segregation_energy_eV": {"r2SCAN": 0.05}, "r2SCAN": {"without_the_guest": {"stacking": "cubic", "neighbours_ang": "9 Al at 2.820, 3 Al at 2.824"}, "neighbours_ang": "6 Al at 2.918, 6 Al at 2.938", "move_off_the_site_ang": 0.0, "bader_charge_e": 1.1, "segregation_on_the_coarser_mesh_eV": -0.017}}, {"height_ang": -6.93, "segregation_energy_eV": {"r2SCAN": 0.027}, "r2SCAN": {"without_the_guest": {"stacking": "cubic", "neighbours_ang": "12 Al at 2.822"}, "neighbours_ang": "6 Al at 2.918, 6 Al at 2.937", "move_off_the_site_ang": 0.0, "bader_charge_e": 1.1, "segregation_on_the_coarser_mesh_eV": -0.048}}, {"height_ang": -9.24, "role": "the reference", "stands_at_eV": 0.0, "r2SCAN": {"without_the_guest": {"stacking": "cubic", "neighbours_ang": "12 Al at 2.821"}, "neighbours_ang": "6 Al at 2.917, 6 Al at 2.935", "move_off_the_site_ang": 0.0, "bader_charge_e": 1.1}}], "change_in_the_fault's_energy_for_each_percent_of_those_sites_mJ_per_m2": {"about": "It's an estimate for dilute guests spread at random, with no segregation. One part sums the energies on the 5 atomic planes of Al nearest the fault, and is uncertain by about 3.1, from the reference alone. The other is from the clean fault's energies in our DFT code under biaxial strains of ±2%, as each per cent changes the lattice by +0.365%, taken as alike along all axes.", "r2SCAN": -5.3, "its_parts": {"from_the_sites": -5.6, "from_the_lattice": 0.3}}, "relaxation_volume_at_the_reference_from_the_cell's_pressure_r2SCAN_ang3": 17.4, "clean_fault_r2SCAN": {"energy_mJ_per_m2": 64.7, "expansion_along_the_normal_ang": 0.02, "volume_for_each_site_ang3": 15.91}, "perfect_crystal_r2SCAN": {"space_group": "Fm-3m (225)", "unstrained_cell_to_which_the_indices_refer": {"a_ang": 3.989, "b_ang": 3.989, "c_ang": 3.989, "alpha": 90.0, "beta": 90.0, "gamma": 90.0}, "bulk_modulus_at_fixed_shape_and_sites_GPa": 93}, "structures_r2SCAN": {"about": "The atoms are those nearest the guest, in Å from it, with z along the fault's normal.", "cell_ang": [[8.462, -4.885, 0.0], [0.0, 9.771, 0.0], [0.0, 0.0, 36.941]], "at_a_height_of_0.0_ang": ["Ca 0.000 0.000 0.000", "Al 1.493 2.513 0.000", "Al 2.923 0.036 0.000", "Al -1.430 -2.549 0.000", "Al 1.430 -2.549 0.000", "Al -2.923 0.036 0.000", "Al -1.493 2.513 0.000", "Al -1.451 0.838 -2.435", "Al -1.451 0.838 2.435", "Al 0.000 -1.675 -2.435", "Al 0.000 -1.675 2.435", "Al 1.451 0.838 -2.435", "Al 1.451 0.838 2.435", "Al -2.791 -1.612 -2.322", "Al -2.791 -1.612 2.322", "Al 2.791 -1.612 -2.322", "Al 2.791 -1.612 2.322", "Al 0.000 3.223 -2.322", "Al 0.000 3.223 2.322", "Al -4.202 -2.426 0.000", "Al 0.000 4.852 0.000", "Al 4.202 -2.426 0.000", "Al -2.846 3.270 -2.360", "Al -2.846 3.270 2.360", "Al 1.409 -4.099 -2.360", "Al 1.409 -4.099 2.360", "Al -1.420 -0.820 -4.686", "Al -1.420 -0.820 4.686", "Al 0.000 1.640 -4.686", "Al 0.000 1.640 4.686"], "at_the_reference": ["Ca 0.000 0.000 0.000", "Al 1.459 2.527 0.000", "Al 2.917 0.000 0.000", "Al -1.459 -2.527 0.000", "Al 1.459 -2.527 0.000", "Al -2.917 0.000 0.000", "Al -1.459 2.527 0.000", "Al 1.454 0.840 -2.407", "Al -1.454 -0.840 2.407", "Al 1.454 -0.840 2.407", "Al 0.000 -1.679 -2.407", "Al 0.000 1.679 2.407", "Al -1.454 0.840 -2.407", "Al 2.806 1.620 2.322", "Al -2.806 -1.620 -2.322", "Al 0.000 -3.240 2.322", "Al 2.806 -1.620 -2.322", "Al -2.806 1.620 2.322", "Al 0.000 3.240 -2.322", "Al 0.000 -4.885 0.000", "Al -4.231 2.443 0.000", "Al 2.838 -3.271 2.341", "Al 1.414 -4.093 -2.341", "Al -1.413 4.093 2.341", "Al -2.838 3.271 -2.341", "Al 1.420 0.820 4.670", "Al -1.420 -0.820 -4.670", "Al 0.000 -1.639 4.670", "Al 1.420 -0.820 -4.670", "Al -1.420 0.820 4.670"]}, "notes_on_the_results": {"doubts": ["The two farthest sites differ by 0.027 eV, or 19% of the largest energy near the fault, so the reference is that uncertain."]}, "run_times": ["r²SCAN relaxation of the perfect crystal, in VASP (1 atoms): 258 s on 16 vCPUs (AMD EPYC).", "r²SCAN relaxation of a fault, with single points of it and of the perfect crystal, in VASP (16 atoms): 1,008 s on 32 vCPUs (AMD EPYC).", "a search of a guest's sites and forms on the learned potential PET-MAD (192 atoms): 83 s on 16 vCPUs (AMD EPYC).", "r²SCAN runs of the wide cell without a guest, in VASP, 2 runs (192 atoms): 2,560 to 6,340 s each on 32 vCPUs (AMD EPYC).", "r²SCAN relaxation and single point of a guest at one site, in VASP, 5 runs (192 atoms): 4,723 to 9,182 s each on 32 vCPUs (AMD EPYC, Intel Xeon).", "PBEsol search for the perfect crystal's volume, in VASP (1 atoms): 50 s on 16 vCPUs (AMD EPYC).", "PBEsol single points on r²SCAN's structures, in VASP, 3 runs (192 atoms): 2,747 to 4,335 s each on 32 vCPUs (AMD EPYC).", "RPBE search for the perfect crystal's volume, in VASP (1 atoms): 55 s on 16 vCPUs (AMD EPYC).", "RPBE single points on r²SCAN's structures, in VASP, 3 runs (192 atoms): 1,939 to 5,883 s each on 32 vCPUs (AMD EPYC, Intel Xeon)."]}